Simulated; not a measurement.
{"material": "amorphous SiO₂/largely crystalline HfO₂ with an oxide layer of 75% Sr and 25% Ba", "family": "dipole layers between amorphous silica and largely crystalline hafnia", "design": {"dopant": "Ba", "codopant": "Sr", "share": 75}, "added_cations_1e14_per_cm2": {"Ba": 1.81, "Sr": 5.44}, "method": "Learned potentials made this structure. NEP89 quenched the two films, and PET-MAD relaxed them, and then, with every mass set to 25 u, melted the middle of the stack at 5000 K, held it at 3200 K for 4.5 ps, cooled it to 1400 K in 9 ps and then to 100 K, and relaxed it. r²SCAN at 500 eV (PAW, Γ point, dipole correction) then relaxed it for up to 12 steps, towards 0.12 eV/Å. Atoms tagged 0 stayed where the potentials put them, and those tagged 2 moved as one body. The undoped stacks' and crystalline oxides' values were calculated beforehand in the DFT code, with the same PAW files. A threshold shift is the vacuum step of a blank, which is the same stack with a layer of HfO₂, less this stack's.", "check_against_measurements": "This method missed its check: for six elements, differences between mean shifts were 0.32 V off, where 0.25 was allowed and predicting no change gives 0.44. That supports a large change's direction, and not its size. The other quantities are unchecked. No measured shift was compared for Ba. Measured with Sr alone, in other stacks: the most negative of five caps of unknown dose (Kirsch et al., Applied Physics Letters, 2008), whose shifts were 0.25 to 0.6 V in size (Sivasubramani et al., VLSI Symposium 2007).", "limits": "There is no silicon channel, gate metal or fixed charge, and the layer was put at the interface by hand. The potentials have no explicit long-range electrostatics. PET-MAD's energies favour large dipoles more than r²SCAN's do, so it probably exaggerates differences between layers. The slab's free faces can set its gap. The melt's height is fixed by an assumed volume for each oxide, which the added thickness mostly repeats.", "note": "This is one small glass. Its step scatters from glass to glass by 0.6 to 1.2 V, depending on the layer, so only the mean of many is a prediction. A state's shares are as the DFT code divides it among the atoms, and another division would give other shares.", "zero_of_the_shifts": "The blank only adds HfO₂ to HfO₂, which should shift nothing, yet its vacuum step lies 0.26 ± 0.05 V from that of the stack with no layer, for an unknown cause. So the zero of these shifts is unsure by about that much, and those from the blank were mostly more negative than the measured ones.", "threshold_shift_of_all_cells_V": {"mean": -1.08, "standard_error": 0.088, "cells": 127, "mean_from_the_stack_with_no_layer": -0.823}, "r2SCAN": {"vacuum_step_hafnia_less_silica_eV": -0.296, "slab_gap_eV": 4.053, "highest_filled_state_shares": {"O": 0.96, "Si": 0.0, "Hf": 0.04, "Sr": 0.0, "Ba": 0.0}, "lowest_empty_state_shares": {"O": 0.61, "Si": 0.13, "Hf": 0.05, "Sr": 0.13, "Ba": 0.08}, "threshold_shift_V": -1.086, "largest_force_left_eV_per_angstrom": 0.089, "dopants": {"Ba": {"effective_coordination_number": 5.96, "oxygen_bond_angstrom": 2.753, "share_of_its_oxygens_on_Si": 0.92, "share_of_its_oxygens_on_Hf": 0.58}, "Sr": {"effective_coordination_number": 5.68, "oxygen_bond_angstrom": 2.574, "share_of_its_oxygens_on_Si": 0.48, "share_of_its_oxygens_on_Hf": 0.72}}, "Si_O_Si_bridges": 39, "oxygens_on_one_Si": 18, "O_O_bonds": 0}, "structure_from_the_learned_potentials": {"cell_angstrom": [10.5, 10.5, 29.0], "elements": "O O O O O O O O Si O Si O O O Si O Si O O Si O Si O O Si Si Si O O O Si O O O Si O Si O O O Si O O O O O O O O Si Si Si Si O Si O O O O Si O O Si O Si O Si O O O Si Si Hf O O Hf Hf O O O O Hf O O O O O Hf O Hf O O O O Hf O O Hf O Hf O Hf O O O O O O Hf O O O O Hf Hf Hf O Hf O O Hf O O O Hf O Hf O O O Hf Hf O O Hf O Hf O O O Hf O Hf O Sr Ba O O Sr O O Ba Sr O Sr O O O Sr Sr", "tags": "0010101011011011001010000001111001010101011010001010001011110011101010112121222212122121111211212112121222112222121121221121221221221121111212111111111111111111", "positions_angstrom": [[5.346, 7.885, 5.486], [6.791, 5.822, 5.887], [8.923, 9.612, 9.469], [0.037, 2.566, 6.702], [4.066, 6.87, 14.793], [3.437, 4.273, 8.121], [9.68, 10.175, 12.262], [1.665, 0.792, 5.734], [5.258, 5.795, 14.896], [7.841, 1.216, 10.602], [1.586, 2.216, 6.496], [7.255, 4.913, 9.86], [1.348, 0.568, 10.824], [2.336, 8.826, 7.233], [8.535, 0.672, 9.262], [3.766, 2.641, 12.549], [7.77, 0.373, 6.335], [4.191, 5.452, 5.863], [7.824, 5.141, 12.397], [1.474, 7.513, 7.709], [6.081, 3.337, 11.533], [8.383, 5.905, 6.156], [7.542, 0.557, 7.93], [5.347, 9.317, 7.683], [9.937, 8.491, 5.946], [5.214, 8.133, 8.797], [2.143, 9.734, 5.871], [0.914, 6.328, 11.685], [7.45, 9.008, 11.675], [4.101, 8.112, 9.924], [0.596, 1.944, 10.294], [5.153, 6.782, 7.882], [8.458, 3.424, 8.022], [5.372, 5.908, 11.52], [2.932, 2.97, 8.936], [4.835, 4.383, 14.223], [5.375, 6.476, 6.285], [9.211, 7.352, 10.516], [8.534, 5.994, 7.781], [5.562, 0.813, 11.891], [9.028, 3.075, 6.524], [9.342, 9.782, 15.37], [9.93, 5.036, 9.721], [8.937, 9.77, 6.036], [1.304, 0.314, 13.597], [9.098, 7.178, 5.41], [3.725, 9.862, 5.43], [1.899, 6.135, 6.929], [9.967, 1.534, 9.202], [8.52, 4.809, 8.892], [8.073, 8.483, 10.255], [2.922, 4.879, 6.69], [5.168, 9.394, 6.054], [10.449, 7.977, 7.401], [8.918, 0.898, 15.469], [0.84, 8.941, 5.167], [6.737, 8.043, 9.454], [1.6, 3.191, 9.88], [0.033, 2.221, 11.854], [3.971, 2.956, 14.141], [6.382, 10.398, 5.621], [2.355, 1.893, 7.883], [0.494, 0.611, 12.269], [4.121, 2.477, 9.954], [6.57, 4.872, 11.336], [8.192, 1.866, 5.827], [4.907, 2.223, 11.434], [2.261, 3.598, 5.898], [1.273, 7.023, 9.274], [8.988, 4.465, 5.672], [0.047, 6.445, 10.338], [7.964, 5.845, 13.839], [3.796, 2.521, 23.408], [7.169, 5.855, 18.747], [2.506, 4.274, 23.778], [2.78, 2.443, 19.777], [1.13, 4.273, 22.308], [0.008, 9.523, 22.011], [7.788, 6.016, 21.817], [7.782, 9.518, 21.816], [8.566, 1.464, 13.976], [3.792, 9.521, 23.408], [9.182, 7.971, 19.573], [5.261, 6.022, 22.01], [4.946, 7.771, 23.829], [6.966, 3.268, 17.733], [2.534, 9.521, 21.825], [7.678, 0.392, 12.406], [3.594, 8.84, 18.391], [7.884, 8.398, 15.362], [5.807, 5.472, 16.368], [7.752, 7.77, 23.769], [6.731, 9.779, 14.199], [6.522, 6.615, 14.175], [1.129, 7.774, 22.309], [1.528, 7.765, 20.197], [2.501, 0.771, 23.779], [2.116, 9.543, 19.633], [9.217, 1.538, 19.029], [3.798, 6.021, 23.406], [6.34, 0.914, 20.166], [6.381, 4.272, 22.303], [3.619, 0.523, 19.91], [10.193, 7.774, 23.833], [4.948, 4.272, 23.83], [2.504, 7.774, 23.781], [7.814, 9.904, 18.696], [1.074, 3.677, 19.879], [9.041, 9.521, 23.4], [2.538, 6.025, 21.824], [0.01, 2.523, 22.012], [5.257, 9.523, 22.013], [9.769, 4.451, 17.572], [9.042, 2.522, 23.401], [5.59, 0.127, 15.749], [9.573, 9.935, 19.707], [4.944, 0.772, 23.832], [0.094, 2.827, 18.334], [7.751, 0.774, 23.765], [10.191, 0.772, 23.829], [3.298, 7.807, 16.449], [6.424, 8.689, 16.722], [7.754, 4.274, 23.778], [5.918, 8.092, 19.916], [6.374, 0.773, 22.3], [7.784, 2.53, 21.817], [5.211, 9.952, 19.365], [0.013, 6.024, 22.016], [10.195, 4.27, 23.831], [0.967, 0.667, 20.255], [1.127, 0.773, 22.307], [9.042, 6.02, 23.403], [7.566, 0.92, 16.375], [2.926, 6.169, 17.523], [6.376, 7.773, 22.299], [8.539, 7.111, 16.825], [7.487, 7.783, 18.56], [1.97, 2.177, 17.881], [3.9, 9.665, 15.615], [2.536, 2.519, 21.826], [7.774, 4.954, 17.115], [5.258, 2.523, 22.012], [7.263, 1.466, 18.408], [4.05, 3.802, 19.409], [4.017, 3.868, 17.042], [0.092, 3.54, 14.159], [8.91, 7.161, 13.962], [8.322, 4.796, 15.0], [3.896, 6.275, 19.742], [0.511, 9.576, 18.362], [1.505, 8.164, 15.893], [5.038, 8.487, 12.414], [0.493, 8.271, 13.575], [10.104, 1.776, 16.178], [1.685, 0.333, 16.016], [4.865, 1.852, 14.962], [2.585, 3.16, 14.922], [5.416, 0.629, 17.73], [0.378, 6.875, 18.054], [3.21, 5.921, 10.496]]}, "structure_after_r2SCAN": {"cell_angstrom": [10.5, 10.5, 29.0], "elements": "O O O O O O O O Si O Si O O O Si O Si O O Si O Si O O Si Si Si O O O Si O O O Si O Si O O O Si O O O O O O O O Si Si Si Si O Si O O O O Si O O Si O Si O Si O O O Si Si Hf O O Hf Hf O O O O Hf O O O O O Hf O Hf O O O O Hf O O Hf O Hf O Hf O O O O O O Hf O O O O Hf Hf Hf O Hf O O Hf O O O Hf O Hf O O O Hf Hf O O Hf O Hf O O O Hf O Hf O Sr Ba O O Sr O O Ba Sr O Sr O O O Sr Sr", "tags": "0010101011011011001010000001111001010101011010001010001011110011101010112121222212122121111211212112121222112222121121221121221221221121111212111111111111111111", "positions_angstrom": [[5.346, 7.885, 5.486], [6.791, 5.822, 5.887], [8.886, 9.676, 9.52], [0.037, 2.566, 6.702], [3.63, 7.19, 14.458], [3.437, 4.273, 8.121], [9.509, 10.349, 12.231], [1.665, 0.792, 5.734], [4.825, 6.118, 14.62], [7.719, 1.334, 10.518], [1.586, 2.216, 6.496], [7.224, 4.878, 9.809], [1.252, 0.632, 10.824], [2.336, 8.826, 7.233], [8.498, 0.727, 9.263], [3.555, 2.838, 12.332], [7.77, 0.373, 6.335], [4.191, 5.452, 5.863], [7.689, 5.336, 12.324], [1.474, 7.513, 7.709], [5.994, 3.441, 11.565], [8.383, 5.905, 6.156], [7.542, 0.557, 7.93], [5.347, 9.317, 7.683], [9.937, 8.491, 5.946], [5.214, 8.133, 8.797], [2.143, 9.734, 5.871], [0.828, 6.401, 11.703], [7.31, 9.106, 11.644], [4.032, 8.142, 9.85], [0.548, 2.014, 10.262], [5.153, 6.782, 7.882], [8.458, 3.424, 8.022], [5.297, 6.008, 11.332], [2.932, 2.97, 8.936], [4.408, 4.698, 13.959], [5.375, 6.476, 6.285], [9.164, 7.423, 10.543], [8.534, 5.994, 7.781], [5.402, 0.929, 11.834], [9.028, 3.075, 6.524], [8.911, 10.091, 15.303], [9.898, 5.071, 9.752], [8.937, 9.77, 6.036], [1.158, 0.382, 13.544], [9.098, 7.178, 5.41], [3.725, 9.862, 5.43], [1.899, 6.135, 6.929], [9.93, 1.576, 9.177], [8.52, 4.809, 8.892], [8.008, 8.549, 10.28], [2.922, 4.879, 6.69], [5.168, 9.394, 6.054], [10.449, 7.977, 7.401], [8.507, 1.203, 15.36], [0.84, 8.941, 5.167], [6.732, 8.05, 9.429], [1.592, 3.225, 9.852], [-0.06, 2.341, 11.786], [3.598, 3.239, 13.918], [6.382, 10.398, 5.621], [2.355, 1.893, 7.883], [0.354, 0.738, 12.241], [4.148, 2.484, 9.869], [6.482, 4.963, 11.25], [8.192, 1.866, 5.827], [4.808, 2.354, 11.389], [2.261, 3.598, 5.898], [1.232, 7.036, 9.276], [8.988, 4.465, 5.672], [-0.012, 6.504, 10.339], [7.605, 6.106, 13.74], [3.121, 2.946, 23.116], [6.544, 6.202, 18.558], [1.832, 4.699, 23.486], [2.256, 2.866, 19.537], [0.456, 4.698, 22.016], [-0.666, 9.948, 21.72], [7.113, 6.441, 21.526], [7.108, 9.943, 21.525], [8.272, 1.727, 13.826], [3.118, 9.946, 23.117], [8.616, 8.348, 19.342], [4.587, 6.447, 21.719], [4.272, 8.196, 23.538], [6.249, 3.614, 17.468], [1.86, 9.946, 21.534], [7.49, 0.531, 12.33], [2.992, 9.233, 18.085], [7.506, 8.675, 15.209], [5.31, 5.856, 16.119], [7.078, 8.194, 23.478], [6.409, 10.042, 14.02], [6.143, 6.886, 13.925], [0.455, 8.199, 22.018], [0.912, 8.184, 19.906], [1.827, 1.196, 23.488], [1.503, 9.956, 19.346], [8.598, 1.896, 18.786], [3.124, 6.446, 23.114], [5.668, 1.347, 19.894], [5.707, 4.697, 22.011], [3.011, 0.915, 19.612], [9.518, 8.198, 23.542], [4.274, 4.696, 23.539], [1.83, 8.199, 23.49], [7.146, 10.258, 18.534], [0.532, 4.096, 19.624], [8.366, 9.946, 23.109], [1.864, 6.45, 21.533], [-0.664, 2.948, 21.72], [4.582, 9.948, 21.721], [9.172, 4.737, 17.442], [8.368, 2.947, 23.11], [5.17, 0.41, 15.517], [8.959, 10.31, 19.465], [4.27, 1.197, 23.541], [-0.442, 3.133, 18.147], [7.076, 1.199, 23.474], [9.517, 1.197, 23.538], [2.869, 8.097, 16.196], [5.979, 8.995, 16.492], [7.079, 4.699, 23.487], [5.289, 8.453, 19.669], [5.7, 1.198, 22.009], [7.11, 2.955, 21.526], [4.62, 10.32, 19.112], [-0.661, 6.449, 21.725], [9.521, 4.695, 23.54], [0.333, 1.092, 19.952], [0.453, 1.198, 22.016], [8.368, 6.445, 23.112], [7.114, 1.287, 16.186], [2.49, 6.46, 17.236], [5.702, 8.198, 22.008], [8.044, 7.395, 16.696], [6.914, 8.121, 18.359], [1.478, 2.59, 17.65], [3.515, 9.921, 15.311], [1.862, 2.944, 21.534], [7.212, 5.261, 16.978], [4.584, 2.948, 21.721], [6.669, 1.852, 18.196], [3.536, 4.212, 19.192], [3.605, 4.17, 16.817], [-0.344, 3.83, 13.978], [8.579, 7.396, 13.893], [7.85, 5.061, 14.92], [3.303, 6.653, 19.498], [-0.09, 9.972, 18.082], [1.065, 8.421, 15.702], [4.704, 8.805, 12.287], [0.211, 8.4, 13.417], [9.69, 2.095, 16.041], [1.281, 0.613, 15.923], [4.484, 2.176, 14.777], [2.171, 3.445, 14.605], [4.872, 0.941, 17.451], [-0.152, 7.199, 17.844], [3.121, 5.908, 10.547]]}, "run_times": ["melt and quench of 2 cells with the learned potential PET-MAD, 64 runs (160 atoms): 2,636 to 7,212 s each on 4 vCPUs (AMD EPYC, Intel Xeon).", "r²SCAN relaxation, 127 runs (160 atoms): 93 to 1,221 s each on 16 vCPUs (AMD EPYC, Intel Xeon).", "HSE06 single point, 4 runs (160 atoms): 686 to 1,504 s each on 16 vCPUs (AMD EPYC, Intel Xeon)."]}